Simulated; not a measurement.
{"guest": "Mg", "face": "Cu(110)", "about": "Mg in place of Cu, from the face inwards. That bears on whether it gathers at the face of a growing film of Cu, or is buried in it.", "method": "Plane-wave PAW DFT in VASP 6.6.1, with its usual datasets at 450 eV. rev-vdW-DF2 made the structures, from the proposals of the learned potential PET-MAD. RPBE, BEEF-vdW and r²SCAN+rVV10 are single points on those, with all lengths scaled to each one's own lattice. The face is an ideal one, in a small cell with no other defect, and energies are electronic unless they say otherwise. The slab is Cu54, 10.1 Å thick with its lowest 18 atoms held, in a cell of 0.55 nm² by 23.7 Å. Its k-mesh is 3×3 for structures and 7×7 for energies, which are extrapolated from a Gaussian smearing of 0.2 eV, and have a dipole correction. The slab's runs have no spin, and each state was tested for a magnet from one start in rev-vdW-DF2. Against rev-vdW-DF2's, lengths are +2.0% in RPBE, +1.6% in BEEF-vdW, -1.0% in r²SCAN+rVV10. The guest is counted from solid Mg, and the atom that it replaces from solid Cu.", "search": "One Cu atom was replaced in each of 4 of its planes. At each site, PET-MAD relaxed 32 starts up to 1.5 Å off the site, and DFT the lowest one or two that stayed within 2.4 Å of it and left the other atoms on theirs. Any structure in which whole planes of the film had slid was set aside, even if lower, since these values are for the unfaulted film. The guest may be lower between the atoms, on top of the face, or where a neighbour has filled the site, none of which is sought here, and nor is any barrier.", "known_errors": ["Our check against measurements, mostly quoted ones, had only lone atoms in pure metals, with no halogen and only two on a lattice site. It added the interstitials' zero-point energies. For the deepest H's energy against the enthalpy of solution in the bulk, in 14 cases (H), rev-vdW-DF2 was off by a mean 0.11 eV (24% of their mean size), and by 21% in the changes between them, which met our mark. The first figure is 42% in RPBE, 52% in BEEF-vdW and 23% in r²SCAN+rVV10. For the face's state against the deepest, beside the enthalpy of segregation, in 15 cases (C, S, Si and H), rev-vdW-DF2 was off by a mean 0.29 eV (23% of their mean size), and by 56% in the changes between them, which missed our mark. The first figure is 25% in RPBE, 25% in BEEF-vdW and 30% in r²SCAN+rVV10. Those on a lattice site were off by 0.70 eV (50%) and 0.75 eV (79%), against measurements that we had marked beforehand as weak.", "In random samples, the differences between a case's states and tops moved by a mean 0.01 eV (1% of their mean size) and at most 0.10 eV, in 174 cases, with two more k-points each way in rev-vdW-DF2. Lone atoms' formation energies then moved by a mean 0.01 eV (1% of their mean size) and at most 0.14 eV, in 171 cases. The Bader charges' grid wasn't tested.", "Our DFT code, a second code with its own datasets, differed on the energies between states and tops by a mean 0.02 eV (1% of their mean size) and at most 0.14 eV, in 122 cases, and in r²SCAN+rVV10 by a mean 0.02 eV (1% of their mean size) and at most 0.15 eV, in 122 cases. It didn't repeat the formation energies.", "On lattice sites, a larger slab moved those differences in rev-vdW-DF2 by a mean 0.11 eV (13% of their mean size) and at most 0.53 eV, in 18 cases, and the formation energies by a mean 0.09 eV (5% of their mean size) and at most 0.59 eV, in 20 cases.", "Between the atoms, a larger slab moved those differences in rev-vdW-DF2 by a mean 0.08 eV (4% of their mean size) and at most 0.37 eV, in 9 cases, and the formation energies by a mean 0.05 eV (4% of their mean size) and at most 0.20 eV, in 9 cases.", "With three times the starts, on the same potential, 1 of 119 states and 1 of 15 tops were new or over 0.05 eV lower."], "sites": [{"site_under_the_outermost_atoms_Å": 0.0, "the_guest_lies": "in the site", "formation_energy_eV": {"rev-vdW-DF2": -0.84, "RPBE": -0.58, "BEEF-vdW": -0.62, "r²SCAN+rVV10": -0.82, "range": "0.26 eV, 36% of their mean size", "signs": "agree"}, "energy_over_that_at_3.7_Å_eV": {"rev-vdW-DF2": -0.75, "RPBE": -0.49, "BEEF-vdW": -0.5, "r²SCAN+rVV10": -0.91, "range": "0.42 eV, 63% of their mean size", "signs": "agree"}, "in_rev-vdW-DF2": {"move_off_the_site_Å": 0.4, "height_over_the_clean_face's_outermost_atoms_Å": 0.4, "nearest_neighbours_Å": {"Cu": [2.63, 2.63, 2.69, 2.69, 2.69, 2.69, 2.82]}, "bader_charge_e": 1.3, "largest_move_of_a_film_atom_Å": 0.05, "it_and_its_neighbours_Å": "Mg 0.00 0.00 0.40; Cu -0.86 2.45 -0.01; Cu 0.86 -2.45 -0.01; Cu -1.27 -1.81 -1.14; Cu 1.27 1.81 -1.14; Cu -2.12 0.61 -1.14; Cu 2.13 -0.61 -1.14; Cu 0.00 0.00 -2.42"}}, {"site_under_the_outermost_atoms_Å": 1.2, "the_guest_lies": "in the site", "formation_energy_eV": {"rev-vdW-DF2": -0.27, "RPBE": -0.22, "BEEF-vdW": -0.25, "r²SCAN+rVV10": -0.12, "range": "0.15 eV, 70% of their mean size", "signs": "agree"}, "energy_over_that_at_3.7_Å_eV": {"rev-vdW-DF2": -0.19, "RPBE": -0.12, "BEEF-vdW": -0.13, "r²SCAN+rVV10": -0.21, "range": "0.09 eV, 55% of their mean size", "signs": "agree"}, "in_rev-vdW-DF2": {"move_off_the_site_Å": 0.26, "height_over_the_clean_face's_outermost_atoms_Å": -0.9, "nearest_neighbours_Å": {"Cu": [2.57, 2.58, 2.58, 2.58, 2.59, 2.59, 2.7, 2.7, 2.71, 2.71, 2.82]}, "bader_charge_e": 1.46, "largest_move_of_a_film_atom_Å": 0.21, "it_and_its_neighbours_Å": "Mg 0.00 0.00 -0.90; Cu -1.42 -1.91 0.09; Cu 1.42 1.91 0.09; Cu 0.86 -2.42 -1.05; Cu -0.86 2.43 -1.05; Cu -2.32 0.58 0.09; Cu 2.32 -0.58 0.09; Cu -1.25 -1.81 -2.46; Cu 1.25 1.81 -2.46; Cu -2.13 0.62 -2.45; Cu 2.13 -0.62 -2.45; Cu 0.00 0.00 -3.71"}}, {"site_under_the_outermost_atoms_Å": 2.5, "the_guest_lies": "in the site", "formation_energy_eV": {"rev-vdW-DF2": -0.18, "RPBE": -0.18, "BEEF-vdW": -0.2, "r²SCAN+rVV10": -0.02, "range": "0.18 eV, 124% of their mean size", "signs": "too near zero to tell"}, "energy_over_that_at_3.7_Å_eV": {"rev-vdW-DF2": -0.09, "RPBE": -0.09, "BEEF-vdW": -0.08, "r²SCAN+rVV10": -0.11, "range": "0.03 eV, of values near zero", "signs": "agree"}, "in_rev-vdW-DF2": {"move_off_the_site_Å": 0.05, "height_over_the_clean_face's_outermost_atoms_Å": -2.42, "nearest_neighbours_Å": {"Cu": [2.53, 2.58, 2.58, 2.6, 2.61, 2.61, 2.61, 2.61, 2.61, 2.61, 2.62, 2.62]}, "bader_charge_e": 1.5, "largest_move_of_a_film_atom_Å": 0.11, "it_and_its_neighbours_Å": "Mg 0.00 0.00 -2.42; Cu 0.00 0.00 0.11; Cu 0.86 -2.43 -2.44; Cu -0.86 2.44 -2.44; Cu -1.30 -1.84 -3.74; Cu 1.30 1.84 -3.74; Cu -2.17 0.61 -3.74; Cu 2.17 -0.61 -3.74; Cu -1.30 -1.83 -1.08; Cu 0.00 0.00 -5.03; Cu 1.30 1.83 -1.08; Cu -2.17 0.61 -1.08; Cu 2.17 -0.61 -1.08"}}, {"site_under_the_outermost_atoms_Å": 3.7, "the_guest_lies": "in the site", "formation_energy_eV": {"rev-vdW-DF2": -0.08, "RPBE": -0.09, "BEEF-vdW": -0.12, "r²SCAN+rVV10": 0.09, "range": "0.21 eV, of values near zero", "signs": "differ"}, "in_rev-vdW-DF2": {"move_off_the_site_Å": 0.06, "height_over_the_clean_face's_outermost_atoms_Å": -3.68, "nearest_neighbours_Å": {"Cu": [2.58, 2.58, 2.59, 2.6, 2.6, 2.6, 2.61, 2.61, 2.62, 2.62, 2.63, 2.64]}, "bader_charge_e": 1.5, "largest_move_of_a_film_atom_Å": 0.12, "it_and_its_neighbours_Å": "Mg 0.00 0.00 -3.68; Cu 0.86 -2.43 -3.71; Cu -0.86 2.43 -3.71; Cu -1.31 -1.84 -2.40; Cu 1.31 1.84 -2.40; Cu -2.18 0.61 -2.40; Cu 2.18 -0.61 -2.40; Cu -1.29 -1.83 -5.02; Cu 1.29 1.83 -5.02; Cu 2.17 -0.61 -5.02; Cu -2.16 0.61 -5.02; Cu 0.00 0.00 -6.31; Cu 0.00 0.00 -1.04"}}], "run_times": ["rev-vdW-DF2 single points on a crystal at several volumes in VASP, 2 runs (1 to 2 atoms): 406 to 495 s each on 16 vCPUs (AMD EPYC).", "RPBE single points on a crystal at several volumes in VASP, 2 runs (1 to 2 atoms): 24 to 32 s each on 16 vCPUs (AMD EPYC).", "BEEF-vdW single points on a crystal at several volumes in VASP, 2 runs (1 to 2 atoms): 333 to 449 s each on 16 vCPUs (AMD EPYC).", "r²SCAN+rVV10 single points on a crystal at several volumes in VASP, 2 runs (1 to 2 atoms): 81 to 168 s each on 16 vCPUs (AMD EPYC).", "a search with the learned potential PET-MAD, 5 runs (54 atoms): 49 to 66 s each on 16 vCPUs (AMD EPYC).", "rev-vdW-DF2 relaxation of a slab in VASP, with the learned potential PET-MAD choosing the steps, 6 runs (54 atoms): 405 to 865 s each on 16 vCPUs (AMD EPYC).", "rev-vdW-DF2 single point on a slab in VASP, with Bader's charges by critic2, 5 runs (54 atoms): 773 to 1,265 s each on 16 vCPUs (AMD EPYC, Intel Xeon).", "RPBE, BEEF-vdW and r²SCAN+rVV10 single points on a slab in VASP, 5 runs (54 atoms): 3,492 to 5,990 s each on 16 vCPUs (AMD EPYC, Intel Xeon).", "rev-vdW-DF2 test for spin in VASP, 5 runs (54 atoms): 1,045 to 1,395 s each on 16 vCPUs (AMD EPYC, Intel Xeon)."]}